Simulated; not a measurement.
{"formula": "Sc2MnGe2", "space_group": "P4/mbm", "property": "magnetic moments under pressure", "method": {"name": "r²SCAN, from cells of slightly less and more volume with the shape and atoms relaxed, at 0 K", "program": "dft", "known_error": "In our tests of r²SCAN on three strongly magnetic metals, the net moment's fall with pressure was within 12% of the measured one in two of them, but three times too small in YFe₂, and in 29 crystals whose d ln m/d ln V was 1 or more, another meta-GGA found no magnetic order in half, and typically differed by a factor of two in the rest."}, "notes": ["The remaining notes are on the crystal's structure and ground state.", "r²SCAN can give a metal moments that are too large, or that the real one lacks, and can choose the wrong order."], "values": {"log_moment_slope_with_log_volume": 0.72, "hydrostatic_bulk_modulus_GPa": 87.8}, "structure": {"cell": {"a": 6.706, "c": 4.038}, "sites": [["Sc", "4g", 0.1718, 0.6718, 0], ["Mn", "2b", 0, 0, 0.5], ["Ge", "4h", 0.3654, 0.8654, 0.5]], "relaxed_in": "r²SCAN", "starting_structure": "a calculated one from the Alexandria database"}, "ground_state": {"method": "r²SCAN", "program": "dft", "energy_above_hull_meV_per_atom": 25, "magnetic_order": "antiferromagnetic"}, "notes_on_the_results": {"notes": ["With 2% less and more volume (steps of 0.02 in ln V), and the shape and atoms relaxed, in the same magnetic order, the pressure changes by +1.83 and −1.69 GPa, which is a bulk modulus of 87.8 GPa. Each 1% of volume changes a by 0.39% and c by 0.23%.", "The integral of the spin density's size, which is 0.88 μB per atom, changes by −1.49% when squeezed and by +1.39% when stretched, so d ln m/d ln V is 0.72."]}, "run_times": {"this_property": ["r²SCAN relaxation in a fixed cell, 5 runs (10 atoms, 504 k-points, spin-polarised): from 12 s (2 steps) to 51 s (4 steps) on 16 vCPUs, summing to 2.8 min."]}}